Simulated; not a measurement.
{"material": "amorphous SiO₂/largely crystalline HfO₂ with an oxide layer of 75% Lu and 25% Ho", "family": "dipole layers between amorphous silica and largely crystalline hafnia", "design": {"dopant": "Ho", "codopant": "Lu", "share": 75}, "added_cations_1e14_per_cm2": {"Ho": 1.81, "Lu": 5.44}, "method": "Learned potentials made this structure. NEP89 quenched the two films, and PET-MAD relaxed them, and then, with every mass set to 25 u, melted the middle of the stack at 5000 K, held it at 3200 K for 4.5 ps, cooled it to 1400 K in 9 ps and then to 100 K, and relaxed it. r²SCAN in our DFT code at 500 eV (PAW, Γ point, dipole correction) then relaxed it for up to 12 steps, towards 0.12 eV/Å. Atoms tagged 0 stayed where the potentials put them, and those tagged 2 moved as one body. The undoped stacks' and crystalline oxides' values were calculated beforehand in our DFT code, with the same PAW files. A threshold shift is the vacuum step of a blank, which is the same stack with a layer of HfO₂, less this stack's. The learned potential is poor for open 4f shells, so it melted Y in place of Ho, and only the DFT relaxation tells the two apart. There Ho is trivalent, with its 4f electrons held in the core, so their levels are left out of the gap.", "check_against_measurements": "This method missed its check: for six elements, differences between mean shifts were 0.32 V off, where 0.25 was allowed and predicting no change gives 0.44. That supports a large change's direction, and not its size. The other quantities are unchecked. No measured shift was compared for Ho. No measured shift was compared for Lu.", "limits": "There is no silicon channel, gate metal or fixed charge, and the layer was put at the interface by hand. The potentials have no explicit long-range electrostatics. PET-MAD's energies favour large dipoles more than r²SCAN's do, so it probably exaggerates differences between layers. The slab's free faces can set its gap. The melt's height is fixed by an assumed volume for each oxide, which the added thickness mostly repeats.", "note": "This is one small glass. Its step scatters from glass to glass by 0.6 to 1.2 V, depending on the layer, so only the mean of many is a prediction. A state's shares are as our DFT code divides it among the atoms, and another division would give other shares.", "caution": "Some of these results are doubtful; see the notes after them.", "zero_of_the_shifts": "The blank only adds HfO₂ to HfO₂, which should shift nothing, yet its vacuum step lies 0.26 ± 0.05 V from that of the stack with no layer, for an unknown cause. So the zero of these shifts is unsure by about that much, and those from the blank were mostly more negative than the measured ones. This layer's mean shift is negative from the blank and positive from the stack with no layer, so the calculation doesn't show which way it moves a threshold.", "threshold_shift_of_all_cells_V": {"mean": -0.136, "standard_error": 0.077, "cells": 128, "mean_from_the_stack_with_no_layer": 0.129}, "r2SCAN": {"vacuum_step_hafnia_less_silica_eV": -1.004, "slab_gap_eV": 4.218, "highest_filled_state_shares": {"Si": 0.0, "O": 0.88, "Hf": 0.04, "Ho": 0.0, "Lu": 0.07}, "lowest_empty_state_shares": {"Si": 0.0, "O": 0.41, "Hf": 0.58, "Ho": 0.0, "Lu": 0.0}, "threshold_shift_V": -0.263, "largest_force_left_eV_per_angstrom": 0.116, "dopants": {"Ho": {"effective_coordination_number": 4.63, "oxygen_bond_angstrom": 2.235, "share_of_its_oxygens_on_Si": 0.1, "share_of_its_oxygens_on_Hf": 0.9}, "Lu": {"effective_coordination_number": 5.28, "oxygen_bond_angstrom": 2.213, "share_of_its_oxygens_on_Si": 0.44, "share_of_its_oxygens_on_Hf": 0.67}}, "Si_O_Si_bridges": 42, "oxygens_on_one_Si": 12, "O_O_bonds": 0}, "structure_from_the_learned_potentials": {"cell_angstrom": [10.5, 10.5, 29.0], "elements": "Si O Si O O O O O O Si O O Si O O O Si O O O Si O O O Si O O O O O Si O Si Si Si Si Si Si O O O O O Si Si O O O Si O O Si O Si Si O O Si O Si O O O O Si O O O O O Si O O O O Hf O O O O Hf O O Hf O Hf Hf O O O O O Hf O Hf O Hf O Hf Hf Hf O Hf O Hf O Hf O Hf O O Hf O O Hf O Hf O O O O O O Hf Hf Hf Hf O O O O Hf O O O O O O O O O Hf O O O O Ho O Lu O O Lu O Lu O Lu O O Ho O O Lu Lu O", "tags": "11010110011110111000000011111010111100011100100100101001100110111001000112222112122212121111211211121212221122211211221112111221122222221111221211111111111111111111", "positions_angstrom": [[3.597, 5.246, 11.473], [10.449, 0.125, 11.877], [9.562, 9.841, 6.449], [0.319, 5.437, 10.666], [8.583, 8.67, 5.841], [2.151, 0.02, 14.62], [2.777, 9.181, 12.588], [3.155, 3.699, 8.004], [9.185, 4.072, 5.744], [7.36, 6.363, 14.164], [1.402, 9.978, 9.797], [6.15, 6.626, 15.169], [8.178, 8.269, 9.472], [2.905, 9.26, 7.736], [3.647, 8.531, 10.176], [5.793, 2.928, 10.06], [2.364, 8.797, 9.209], [1.441, 1.63, 7.439], [7.373, 2.01, 5.923], [2.531, 6.176, 7.454], [7.741, 3.559, 6.375], [5.068, 5.57, 7.733], [2.299, 7.861, 5.513], [6.284, 1.317, 8.195], [0.045, 9.647, 10.609], [1.29, 3.095, 9.786], [9.178, 6.99, 9.564], [6.697, 2.597, 12.525], [10.466, 3.301, 12.21], [8.574, 0.166, 7.466], [6.932, 8.861, 12.256], [7.752, 3.458, 8.03], [3.847, 8.298, 11.775], [7.063, 2.425, 9.152], [5.315, 2.775, 11.604], [4.833, 3.066, 15.869], [7.122, 0.737, 6.938], [2.515, 6.272, 5.836], [0.587, 4.054, 7.459], [3.761, 6.717, 12.15], [6.5, 0.185, 17.724], [3.525, 5.51, 9.874], [2.121, 0.061, 5.535], [1.067, 1.28, 5.87], [7.131, 3.458, 13.846], [4.037, 5.784, 5.359], [10.129, 0.573, 5.536], [1.369, 7.485, 9.26], [3.575, 5.255, 8.288], [0.416, 9.106, 6.96], [0.671, 5.508, 16.021], [7.108, 8.424, 6.54], [5.138, 2.66, 17.478], [5.492, 5.781, 6.173], [1.964, 9.177, 6.41], [9.235, 9.529, 9.669], [5.254, 8.942, 12.384], [1.657, 3.068, 8.176], [7.347, 8.009, 8.099], [0.928, 3.99, 11.11], [7.063, 4.976, 13.353], [6.373, 9.893, 6.38], [7.137, 8.442, 10.689], [4.379, 1.597, 12.134], [0.161, 6.944, 10.206], [0.985, 2.749, 5.161], [1.237, 5.369, 5.288], [8.188, 1.927, 10.18], [6.233, 7.219, 5.907], [6.572, 4.59, 5.847], [0.334, 4.105, 5.858], [7.496, 7.611, 13.122], [4.001, 4.328, 15.459], [2.335, 8.241, 22.018], [0.572, 3.307, 23.833], [4.084, 7.127, 22.305], [5.829, 5.721, 21.819], [2.563, 4.406, 17.906], [4.333, 10.265, 19.156], [7.588, 0.5, 23.77], [6.599, 10.068, 19.602], [4.08, 3.311, 23.832], [0.578, 0.498, 23.776], [4.077, 1.876, 22.307], [0.589, 1.592, 19.977], [0.584, 7.124, 22.312], [9.19, 5.422, 19.682], [7.575, 3.31, 23.829], [6.998, 4.586, 19.314], [4.144, 1.663, 15.398], [8.169, 8.462, 16.105], [0.625, 4.648, 19.669], [9.326, 4.46, 23.406], [9.954, 0.013, 14.616], [5.584, 3.109, 19.417], [2.322, 0.464, 21.821], [10.319, 8.526, 19.009], [3.955, 8.934, 16.84], [9.21, 1.563, 19.182], [2.326, 4.459, 23.406], [3.559, 8.362, 18.733], [5.827, 2.992, 22.011], [9.937, 7.304, 16.052], [4.076, 5.751, 23.773], [0.574, 1.874, 22.304], [4.09, 8.559, 23.833], [5.832, 6.242, 19.59], [1.763, 9.382, 19.378], [5.829, 4.461, 23.4], [7.583, 8.56, 23.831], [5.834, 8.244, 22.01], [0.85, 9.497, 13.538], [9.225, 3.492, 18.655], [9.327, 5.72, 21.826], [2.421, 5.482, 19.636], [5.976, 8.3, 18.946], [9.337, 9.712, 23.402], [9.337, 8.242, 22.018], [3.971, 7.078, 20.25], [2.247, 4.478, 11.953], [8.642, 9.781, 19.405], [0.588, 8.557, 23.839], [5.699, 10.095, 15.34], [4.553, 0.394, 16.99], [2.46, 0.782, 19.614], [7.579, 1.876, 22.3], [5.836, 9.709, 23.402], [7.707, 6.856, 20.24], [0.581, 7.848, 14.501], [5.831, 0.467, 21.819], [7.575, 5.752, 23.778], [7.583, 7.127, 22.306], [4.08, 0.5, 23.775], [2.325, 2.988, 22.021], [9.332, 0.467, 21.815], [2.32, 5.716, 21.823], [4.839, 6.527, 17.738], [2.18, 6.964, 18.255], [0.372, 7.072, 20.257], [4.404, 4.636, 19.794], [0.578, 5.749, 23.783], [2.335, 9.71, 23.407], [7.268, 1.715, 20.014], [9.326, 2.994, 22.013], [2.54, 1.015, 17.621], [7.564, 10.259, 12.728], [3.065, 5.92, 16.438], [4.036, 2.001, 20.217], [10.322, 4.136, 14.331], [8.836, 5.968, 14.808], [4.775, 4.275, 11.937], [6.064, 8.09, 16.599], [9.422, 0.993, 17.333], [8.778, 1.541, 12.116], [0.552, 2.769, 15.714], [0.836, 0.688, 16.208], [6.323, 3.077, 15.184], [0.189, 8.15, 11.376], [8.023, 0.058, 15.692], [0.246, 8.894, 17.114], [9.503, 6.692, 18.1], [4.147, 0.204, 13.699], [0.586, 3.936, 17.497], [8.613, 2.845, 14.086]]}, "structure_after_r2SCAN": {"cell_angstrom": [10.5, 10.5, 29.0], "elements": "Si O Si O O O O O O Si O O Si O O O Si O O O Si O O O Si O O O O O Si O Si Si Si Si Si Si O O O O O Si Si O O O Si O O Si O Si Si O O Si O Si O O O O Si O O O O O Si O O O O Hf O O O O Hf O O Hf O Hf Hf O O O O O Hf O Hf O Hf O Hf Hf Hf O Hf O Hf O Hf O Hf O O Hf O O Hf O Hf O O O O O O Hf Hf Hf Hf O O O O Hf O O O O O O O O O Hf O O O O Ho O Lu O O Lu O Lu O Lu O O Ho O O Lu Lu O", "tags": "11010110011110111000000011111010111100011100100100101001100110111001000112222112122212121111211211121212221122211211221112111221122222221111221211111111111111111111", "positions_angstrom": [[3.547, 5.289, 11.466], [10.402, 0.246, 11.719], [9.562, 9.841, 6.449], [0.318, 5.506, 10.644], [8.583, 8.67, 5.841], [2.036, 0.278, 14.388], [2.733, 9.229, 12.522], [3.155, 3.699, 8.004], [9.185, 4.072, 5.744], [7.279, 6.534, 13.893], [1.446, 10.039, 9.759], [6.005, 6.846, 14.792], [8.159, 8.343, 9.453], [2.905, 9.26, 7.736], [3.632, 8.512, 10.139], [5.792, 3.062, 9.963], [2.351, 8.811, 9.195], [1.441, 1.63, 7.439], [7.373, 2.01, 5.923], [2.531, 6.176, 7.454], [7.741, 3.559, 6.375], [5.068, 5.57, 7.733], [2.299, 7.861, 5.513], [6.284, 1.317, 8.195], [0.052, 9.728, 10.502], [1.27, 3.126, 9.778], [9.081, 7.026, 9.687], [6.596, 2.666, 12.458], [10.379, 3.382, 12.144], [8.574, 0.166, 7.466], [6.875, 9.045, 12.146], [7.752, 3.458, 8.03], [3.813, 8.334, 11.742], [7.054, 2.441, 9.135], [5.268, 2.848, 11.476], [4.619, 3.472, 15.556], [7.122, 0.737, 6.938], [2.515, 6.272, 5.836], [0.587, 4.054, 7.459], [3.712, 6.762, 12.137], [6.346, 0.696, 17.438], [3.485, 5.533, 9.864], [2.121, 0.061, 5.535], [1.067, 1.28, 5.87], [7.032, 3.673, 13.665], [4.037, 5.784, 5.359], [10.129, 0.573, 5.536], [1.298, 7.539, 9.224], [3.575, 5.255, 8.288], [0.416, 9.106, 6.96], [0.429, 5.701, 15.904], [7.108, 8.424, 6.54], [4.88, 3.09, 17.168], [5.492, 5.781, 6.173], [1.964, 9.177, 6.41], [9.297, 9.531, 9.527], [5.206, 9.027, 12.312], [1.657, 3.068, 8.176], [7.347, 8.009, 8.099], [0.891, 4.043, 11.077], [7.141, 5.145, 13.032], [6.373, 9.893, 6.38], [7.073, 8.752, 10.559], [4.304, 1.641, 11.842], [0.113, 7.014, 10.211], [0.985, 2.749, 5.161], [1.237, 5.369, 5.288], [8.147, 1.92, 10.174], [6.233, 7.219, 5.907], [6.572, 4.59, 5.847], [0.334, 4.105, 5.858], [7.539, 7.756, 12.855], [3.687, 4.661, 15.141], [2.149, 8.717, 21.657], [0.386, 3.784, 23.472], [3.898, 7.604, 21.944], [5.644, 6.197, 21.458], [2.389, 4.804, 17.687], [4.155, 10.642, 18.845], [7.402, 0.977, 23.409], [6.348, 10.48, 19.271], [3.894, 3.788, 23.471], [0.392, 0.975, 23.415], [3.892, 2.353, 21.946], [0.419, 2.049, 19.555], [0.398, 7.601, 21.951], [8.926, 5.77, 19.338], [7.39, 3.786, 23.468], [6.802, 5.035, 18.93], [4.089, 2.014, 15.035], [7.97, 8.726, 15.814], [0.384, 5.091, 19.374], [9.14, 4.936, 23.046], [9.835, 0.223, 14.338], [5.37, 3.564, 19.082], [2.136, 0.94, 21.461], [10.091, 8.944, 18.715], [3.764, 9.4, 16.462], [8.978, 1.907, 18.866], [2.14, 4.936, 23.046], [3.343, 8.76, 18.308], [5.642, 3.468, 21.651], [9.747, 7.562, 15.86], [3.89, 6.227, 23.412], [0.388, 2.35, 21.944], [3.904, 9.036, 23.472], [5.624, 6.69, 19.22], [1.564, 9.821, 18.977], [5.643, 4.937, 23.04], [7.398, 9.036, 23.47], [5.648, 8.72, 21.649], [0.789, 9.639, 13.384], [9.007, 3.852, 18.357], [9.141, 6.196, 21.465], [2.165, 5.969, 19.323], [5.83, 8.712, 18.496], [9.151, 10.189, 23.042], [9.152, 8.718, 21.657], [3.78, 7.563, 19.882], [2.199, 4.516, 11.942], [8.42, 10.213, 19.11], [0.403, 9.033, 23.478], [5.62, 10.403, 15.07], [4.437, 0.815, 16.683], [2.284, 1.185, 19.274], [7.393, 2.352, 21.94], [5.651, 10.186, 23.041], [7.505, 7.29, 19.891], [0.587, 8.01, 14.417], [5.645, 0.944, 21.458], [7.389, 6.229, 23.418], [7.398, 7.603, 21.945], [3.895, 0.977, 23.414], [2.139, 3.464, 21.66], [9.146, 0.943, 21.454], [2.134, 6.192, 21.462], [4.548, 6.952, 17.363], [1.942, 7.386, 17.873], [0.316, 7.552, 19.923], [4.22, 5.103, 19.485], [0.392, 6.225, 23.423], [2.149, 10.186, 23.046], [7.062, 2.16, 19.69], [9.14, 3.471, 21.652], [2.404, 1.456, 17.292], [7.472, 10.415, 12.724], [2.716, 6.228, 16.13], [3.85, 2.428, 19.857], [10.154, 4.356, 14.204], [8.692, 6.195, 14.663], [4.732, 4.322, 11.91], [5.831, 8.38, 16.174], [9.252, 1.341, 17.028], [8.764, 1.638, 12.132], [0.458, 2.996, 15.494], [0.694, 0.926, 15.961], [6.138, 3.613, 14.981], [0.187, 8.258, 11.346], [7.902, 0.312, 15.416], [-0.008, 9.281, 16.818], [9.304, 7.115, 17.854], [4.049, 0.378, 13.495], [0.484, 4.06, 17.353], [8.462, 2.993, 14.03]]}, "notes_on_the_results": {"known_limit": "Where our DFT code holds a lanthanide's 4f shell in the core, it uses pslibrary's PAW files with an added f projector. That projector was set by agreement with VASP, so a repeat in VASP isn't wholly independent. "}, "run_times": ["melt and quench of 2 cells with the learned potential PET-MAD, 64 runs (164 atoms): 2,231 to 6,120 s each on 4 vCPUs (AMD EPYC, Intel Xeon).", "r²SCAN relaxation in our DFT code, 128 runs (164 atoms): 119 to 1,340 s each on 16 vCPUs (AMD EPYC, Intel Xeon).", "HSE06 single point in our DFT code, 4 runs (164 atoms): 562 to 1,025 s each on 16 vCPUs (AMD EPYC, Intel Xeon)."]}